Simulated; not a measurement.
{"formula": "C2H5O6P", "space_group": "P2_1/c", "property": "refractive index and optical absorption", "method": {"name": "r²SCAN+rVV10 by independent particles, moved to HSE06's gap, without excitons, local fields, phonons or spin–orbit coupling", "program": "dft", "known_error": "In our tests on three crystals of molecules or rare-gas atoms the refractive index was 6 to 9% too high, partly because their relaxed cells are denser than the measured ones."}, "notes": ["The onsets rest on HSE06's gap, which is too narrow in such crystals, and leave out excitons, which lower a real edge and so take back much of that error, or reverse it. In our two tests, that gap lay 0.3 and 0.4 eV above the measured edge of absorption.", "Coordinates of k are in the reciprocal axes of the conventional cell.", "The remaining notes are on the crystal's structure and ground state.", "In a crystal of molecules, the gap in r²SCAN+rVV10 was typically 35 to 45% narrower than by G₀W₀ in our tests."], "structure": {"cell": {"a": 14.605, "b": 4.647, "c": 8.045, "beta": 104.58}, "sites": [["C", "4e", 0.1166, 0.1658, 0.1103], ["C", "4e", 0.2074, 0.1737, 0.6834], ["H", "4e", 0.0164, 0.6888, 0.4145], ["H", "4e", 0.2008, -0.0392, 0.6238], ["H", "4e", 0.218, 0.1427, 0.8215], ["H", "4e", 0.3487, 0.7085, 1.0079], ["H", "4e", 0.4889, 0.2103, 0.855], ["P", "4e", 0.3632, 0.0182, 0.2781], ["O", "4e", 0.0439, 0.2113, 0.6483], ["O", "4e", 0.1129, 0.5507, 0.5216], ["O", "4e", 0.2841, 0.1804, 0.1409], ["O", "4e", 0.3084, 0.6338, 0.8942], ["O", "4e", 0.4111, 0.6779, 0.6786], ["O", "4e", 0.4306, 0.2363, 0.3934]], "relaxed_in": "r²SCAN+rVV10", "starting_structure": "a measured one from the Crystallography Open Database"}, "values": {"refractive_index_at_long_wavelengths": 1.54, "electronic_permittivity": 2.37, "refractive_index_at_589_nm": 1.55, "refractive_index_at_589_nm_by_polarisation": {"nearly perpendicular to the ab plane": 1.53, "along b": 1.55, "at 3° from a": 1.57}, "birefringence_at_long_wavelengths": 0.046, "birefringence_at_589_nm": 0.047, "abbe_number": 78, "onset_of_direct_absorption_at_1_per_μm_eV": 7.34, "onset_above_band_gap_eV": 0.26, "onset_of_direct_absorption_at_10_per_μm_eV": 8.13, "direct_absorption_at_589_nm_per_μm": 0, "efficiency_of_an_ideal_solar_cell_0.5_μm_thick_by_direct_absorption_percent": 0.0}, "ground_state": {"method": "r²SCAN+rVV10", "program": "dft", "energy_above_hull_meV_per_atom": 102, "magnetic_order": "none"}, "notes_on_the_results": {"notes": ["Every transition is moved up by 1.35 eV, which makes the least direct gap 7.08 eV, as in HSE06. That is also its band gap.", "The transition across r²SCAN+rVV10's least direct gap, at a point near k = (0.08, 0.47, 0), is weak: its Kane energy 2|p|²/m is 0.02 eV, as a mean over polarisations. Several states lie at each end, and the Kane energy is summed over those at one end. The first transition at that point whose mean Kane energy is 1 eV or more lies 1.04 eV higher.", "Some polarisation reaches 1 per μm at 7.33 eV, and at 7.68 eV all of them do, a spread of 0.35 eV. The first polarisation lies along b and the last at 44° from c, 90° apart.", "Up to 14 eV, the mean ε₂, smoothed by 0.1 eV, has peaks of 2.2 at 8.5 eV and 2.4 at 11.9 eV.", "The remaining notes are on the crystal's structure and ground state.", "Its volume ends 7% smaller than in the measured structure from which it began. The calculation leaves out thermal and zero-point expansion."]}, "run_times": {"this_property": ["HSE06 single point with band energies (56 atoms, 12 k-points, bands at 8 k-points): 21 s on 16 vCPUs (AMD EPYC).", "r²SCAN+rVV10 single point with independent-particle optics (56 atoms, 36 k-points, 18-point k-mesh for the optics, 247 bands, k·p interpolation between the k-points): 32 s on 16 vCPUs (AMD EPYC).", "r²SCAN+rVV10 single point with independent-particle optics (56 atoms, 36 k-points, 1 k-point for the optics, 96 empty bands): 33 s on 16 vCPUs (Intel Xeon).", "Together these used 23 vCPU-minutes."]}}